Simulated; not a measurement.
{"formula": "SrZnO2", "space_group": "Pnma", "property": "shifts of the vibrations at Γ with pressure", "method": {"name": "harmonic modes at Γ, from force constants by perturbation theory in r²SCAN, in cells with 2% less and more volume, with the shape and atoms relaxed", "program": "The DFT code, with our own scripts for the modes and their slopes", "known_error": "In our tests on 14 insulators without moments, half of 62 measured slopes, all under 10 cm⁻¹ per GPa, were met within 0.4, and nine in ten within 1.1."}, "notes": ["A Grüneisen parameter is −d ln ν/d ln V, and a slope is that times the frequency over the bulk modulus, both at zero pressure and 0 K.", "Under 50 cm⁻¹ neither a Grüneisen parameter nor a slope counts as a value, since a small error in the forces can change them much.", "In our tests, two codes' Grüneisen parameters differed by up to 0.15 for lines above 170 cm⁻¹, and mostly by up to 0.4 for those from 90 to 150, and none under 90 was compared. For a line near 90 cm⁻¹ that pressure softens fast, they were −5.9 and −4.4.", "Polar modes are taken at their transverse frequencies.", "The remaining notes are on the crystal's structure and ground state.", "The gap in r²SCAN is typically 20 to 30% too narrow, by our tests."], "caution": "The crystal's structure or ground state is in some doubt; see the notes after the results.", "values": {"highest_mode_slope_cm-1_per_GPa": 5.2, "highest_mode_gruneisen_parameter": 0.83, "least_gruneisen_parameter_of_modes_from_50_cm-1": 0.08, "modes": [{"frequency_cm-1": 42, "symmetry": "Ag", "allowed_in": "Raman", "gruneisen_parameter": null, "slope_cm-1_per_GPa": null, "kinetic_energy_and_motion": "Sr 51%, Zn 41%"}, {"frequency_cm-1": 120, "symmetry": "Ag", "allowed_in": "Raman", "gruneisen_parameter": 2.2, "slope_cm-1_per_GPa": 2.6, "kinetic_energy_and_motion": "Sr 62%, Zn 31%"}, {"frequency_cm-1": 138, "symmetry": "Ag", "allowed_in": "Raman", "gruneisen_parameter": 1.6, "slope_cm-1_per_GPa": 2.1, "kinetic_energy_and_motion": "Zn 40%, Sr 38%, O 22%"}, {"frequency_cm-1": 186, "symmetry": "B3u", "allowed_in": "infrared", "gruneisen_parameter": 0.08, "slope_cm-1_per_GPa": 0.1, "kinetic_energy_and_motion": "O 49%, Zn 45%"}, {"frequency_cm-1": 241, "symmetry": "Ag", "allowed_in": "Raman", "gruneisen_parameter": 2.81, "slope_cm-1_per_GPa": 6.6, "kinetic_energy_and_motion": "O 77%, Sr 19%"}, {"frequency_cm-1": 261, "symmetry": "Ag", "allowed_in": "Raman", "gruneisen_parameter": 1.21, "slope_cm-1_per_GPa": 3.1, "kinetic_energy_and_motion": "Zn 55%, Sr 28%, O 17%"}, {"frequency_cm-1": 288, "symmetry": "Ag", "allowed_in": "Raman", "gruneisen_parameter": 0.99, "slope_cm-1_per_GPa": 2.8, "kinetic_energy_and_motion": "O 88%"}, {"frequency_cm-1": 408, "symmetry": "Ag", "allowed_in": "Raman", "gruneisen_parameter": 1.02, "slope_cm-1_per_GPa": 4.1, "kinetic_energy_and_motion": "O 89%; stretches Zn–O"}, {"frequency_cm-1": 495, "symmetry": "Ag", "allowed_in": "Raman", "gruneisen_parameter": 0.99, "slope_cm-1_per_GPa": 4.8, "kinetic_energy_and_motion": "O 93%; stretches Zn–O"}, {"frequency_cm-1": 651, "symmetry": "B2g", "allowed_in": "Raman", "gruneisen_parameter": 0.83, "slope_cm-1_per_GPa": 5.2, "kinetic_energy_and_motion": "O 94%; stretches Zn–O"}], "other_modes_as_cm-1_and_gruneisen_parameter": [[79, 3.2], [100, 1.1], [104, 1.6], [109, 2.0], [115, 2.2], [122, 2.0], [122, 1.1], [128, 0.5], [134, 1.2], [139, 1.6], [149, 1.2], [163, 1.5], [166, 0.9], [177, 1.24], [194, 1.01], [205, 1.37], [222, 2.11], [223, 2.1], [223, 1.62], [241, 0.28], [245, 2.22], [247, 2.16], [260, 2.43], [309, 0.41]], "bulk_modulus_GPa": 103, "percent_change_of_axes_for_1_percent_of_volume": {"a": 0.42, "b": 0.27, "c": 0.31}}, "structure": {"cell": {"a": 5.818, "b": 3.337, "c": 11.331}, "sites": [["Sr", "4c", 0.1924, 0.25, 0.1311], ["Zn", "4c", 0.2935, 0.25, 0.8689], ["O", "4c", 0.049, 0.25, 0.7418], ["O", "4c", 0.2619, 0.25, 0.4585]], "relaxed_in": "r²SCAN", "starting_structure": "a measured one from the Crystallography Open Database"}, "ground_state": {"method": "r²SCAN", "program": "dft", "energy_above_hull_meV_per_atom": 0, "magnetic_order": "none"}, "notes_on_the_results": {"notes": ["11 more frequencies, from 319 to 635 cm⁻¹, aren't listed.", "A separate calculation of its harmonic spectrum, by frozen waves, found no imaginary mode at its own wavevectors.", "The remaining notes are on the crystal's structure and ground state.", "Learned potentials relaxed some other structures of this formula and put them higher, and DFT didn't calculate them, so one may still be lower."]}, "run_times": {"this_property": ["r²SCAN relaxation in a fixed cell, 6 runs (16 atoms, 180 k-points): from 29 s (1 step) to 50 s (6 steps) on 16 vCPUs, summing to 4.0 min.", "r²SCAN DFPT Γ-point phonons with their ground state, 3 runs (16 atoms, 64 k-points): 2.8 to 5.8 min each on 16 vCPUs (AMD EPYC), summing to 12 min.", "Together these used 4.2 vCPU-hours."]}}